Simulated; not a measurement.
{"material": "amorphous SiO₂/largely crystalline HfO₂ with an oxide layer of 50% Gd and 50% La, at 10.9×10¹⁴ cations/cm²", "family": "thinner and thicker dipole layers between amorphous silica and largely crystalline hafnia", "design": {"dopant": "Gd", "codopant": "La", "share": 50, "cations": 12}, "added_cations_1e14_per_cm2": {"Gd": 5.44, "La": 5.44}, "method": "Learned potentials made this structure. NEP89 quenched the two films, and PET-MAD relaxed them, and then, with every mass set to 25 u, melted the middle of the stack at 5000 K, held it at 3200 K for 4.5 ps, cooled it to 1400 K in 9 ps and then to 100 K, and relaxed it. r²SCAN in VASP at 420 eV (PAW, Γ point, dipole correction) then relaxed it for up to 12 steps, towards 0.12 eV/Å. Atoms tagged 0 stayed where the potentials put them, and those tagged 2 moved as one body. A threshold shift is the vacuum step of a blank, which is the same stack with a layer of HfO₂, less this stack's. The learned potential is poor for open 4f shells, so it melted Y in place of Gd, and only the DFT relaxation tells the two apart. There Gd is trivalent, with its 4f electrons held in the core, so their levels are left out of the gap. Our DFT code has no PAW file of Eu, Gd or Yb with 4f in the core, so VASP calculated these cells. The undoped ones are our DFT code's. The blank's layer has as many cations as this one. What HSE06 adds to the blank is taken from a blank with eight. No cell was tested for whether bonds still join the silica to the hafnia.", "check_against_measurements": "At this dose the method failed its check. With La, Al and Y, mean shifts from the blank were 0.37 V off, where predicting no shift gives 0.29, though the three came out in the measured order. From the stack with no layer, which wasn't the check's zero, they were 0.20 V off. The measured values were interpolated or scaled from other doses, and the other elements and quantities are unchecked at this one. Measured with Gd alone, in other stacks: about −0.35 V from a cap of unknown dose, though +0.11 V without the gate's silicon overlayer (Caraveo-Frescas et al., Applied Physics Letters, 2012). Measured with La alone, in other stacks: −55 mV for each 10¹⁴/cm² (Suarez-Segovia et al., IEEE Electron Device Letters), and −0.35 V from a cap of unknown dose (Sato et al., VLSI Symposium 2008).", "limits": "There is no silicon channel, gate metal or fixed charge, and the layer was put at the interface by hand. The potentials have no explicit long-range electrostatics. PET-MAD's energies favour large dipoles more than r²SCAN's do, so it probably exaggerates differences between layers. The slab's free faces can set its gap. The melt's height is fixed by an assumed volume for each oxide, which the added thickness mostly repeats.", "note": "This is one small glass. Its step scatters from glass to glass by 0.6 to 1.2 V, depending on the layer, so only the mean of many is a prediction. A state's shares are of its weight inside VASP's PAW spheres, and another division would give other shares.", "zero_of_the_shifts": "The blank only adds HfO₂ to HfO₂, which should shift nothing, yet its vacuum step lies 0.41 ± 0.05 V from that of the stack with no layer, for an unknown cause. So the zero of these shifts is unsure by about that much, and those from the blank were mostly more negative than the measured ones.", "threshold_shift_of_all_cells_V": {"mean": -0.717, "standard_error": 0.077, "cells": 127, "mean_from_the_stack_with_no_layer": -0.307}, "r2SCAN": {"vacuum_step_hafnia_less_silica_eV": -1.506, "slab_gap_eV": 3.691, "highest_filled_state_shares": {"O": 0.91, "Si": 0.0, "Hf": 0.01, "La": 0.01, "Gd": 0.07}, "lowest_empty_state_shares": {"O": 0.23, "Si": 0.0, "Hf": 0.75, "La": 0.02, "Gd": 0.0}, "threshold_shift_V": 0.449, "largest_force_left_eV_per_angstrom": 0.246, "dopants": {"Gd": {"effective_coordination_number": 5.03, "oxygen_bond_angstrom": 2.272, "share_of_its_oxygens_on_Si": 0.5, "share_of_its_oxygens_on_Hf": 0.35}, "La": {"effective_coordination_number": 5.68, "oxygen_bond_angstrom": 2.452, "share_of_its_oxygens_on_Si": 0.26, "share_of_its_oxygens_on_Hf": 0.65}}, "Si_O_Si_bridges": 40, "oxygens_on_one_Si": 16, "O_O_bonds": 0}, "structure_from_the_learned_potentials": {"cell_angstrom": [10.5, 10.5, 31.0], "elements": "O Si O O Si O O O Si O O O Si Si O O Si O O Si Si Si O O O O O O O Si Si O O Si O Si Si O Si O O O O O O O Si O O Si O Si O Si O Si O O O Si O O O Si O O Si Si O O O O O O Hf O O Hf O Hf O Hf O O Hf O O O O O O Hf O O Hf Hf O O Hf O Hf O O O O O O Hf Hf Hf O Hf O Hf Hf O Hf O O O O Hf O O O Hf Hf O O Hf O O O Hf O O Hf O O O Hf O O O O La O O La Gd O O O La O O Gd Gd Gd La O O O O O O La Gd O La O Gd O O", "tags": "111010011110011110000000011011011100110100001000111110100110100100001011222122221211212122112121111122112111112221121122112212211222121112221221111111111111111111111111111111", "positions_angstrom": [[9.443, 5.469, 12.351], [0.729, 8.65, 10.974], [5.993, 6.187, 9.149], [5.727, 4.44, 7.408], [4.758, 7.079, 11.943], [9.86, 3.636, 6.008], [4.069, 10.345, 7.747], [7.606, 7.888, 10.504], [2.011, 0.936, 11.048], [6.828, 3.792, 9.701], [6.041, 6.14, 12.18], [3.89, 1.062, 5.404], [5.192, 7.603, 6.192], [7.153, 2.216, 9.818], [0.898, 5.522, 10.505], [3.183, 5.799, 9.186], [1.668, 6.352, 9.352], [2.062, 2.992, 5.757], [9.553, 6.292, 6.166], [6.739, 4.906, 8.565], [4.602, 10.347, 6.201], [10.162, 10.208, 6.634], [0.714, 2.523, 7.944], [4.682, 3.587, 5.32], [3.867, 2.398, 7.663], [5.552, 0.473, 12.615], [2.26, 1.709, 12.43], [0.279, 1.008, 5.837], [8.715, 1.984, 9.25], [8.534, 8.645, 9.486], [3.622, 2.554, 6.043], [1.585, 7.91, 9.826], [8.991, 8.475, 15.431], [6.082, 9.594, 13.307], [6.201, 0.14, 6.369], [4.479, 6.776, 9.036], [0.489, 5.792, 12.08], [0.631, 1.566, 10.374], [4.22, 1.172, 8.689], [3.213, 1.046, 9.951], [7.399, 4.626, 5.432], [4.439, 8.884, 5.494], [8.222, 4.952, 7.879], [5.248, 6.187, 5.398], [5.81, 1.426, 9.203], [1.017, 6.368, 7.874], [5.783, 4.693, 5.815], [9.318, 7.638, 8.502], [1.358, 4.802, 13.02], [9.437, 4.734, 16.646], [5.052, 8.447, 12.831], [8.417, 7.406, 16.488], [1.635, 9.896, 11.458], [8.778, 4.847, 6.332], [7.483, 1.814, 13.979], [7.301, 9.563, 6.872], [8.658, 9.953, 6.093], [10.221, 3.558, 15.826], [3.531, 6.426, 12.754], [10.303, 7.266, 7.258], [7.215, 2.015, 11.42], [10.142, 0.188, 8.188], [4.367, 7.405, 7.562], [6.372, 1.929, 12.811], [7.586, 9.566, 8.474], [0.325, 8.695, 6.604], [10.347, 1.604, 8.955], [0.586, 2.57, 6.329], [8.873, 5.996, 15.769], [6.732, 8.081, 6.469], [9.788, 9.212, 10.457], [4.429, 7.626, 10.432], [8.748, 9.431, 23.666], [5.248, 6.708, 23.865], [1.749, 8.182, 25.251], [4.663, 7.778, 21.095], [3.49, 1.787, 25.674], [10.495, 0.346, 24.144], [5.241, 4.179, 23.668], [10.495, 5.595, 24.151], [4.221, 9.021, 17.077], [5.25, 8.182, 25.255], [3.513, 0.033, 22.072], [0.002, 5.638, 22.018], [6.996, 0.344, 24.152], [10.295, 3.191, 21.356], [6.994, 1.784, 25.68], [1.214, 10.339, 19.492], [10.498, 9.478, 25.618], [1.746, 6.708, 23.863], [0.04, 5.44, 17.638], [8.76, 4.516, 21.536], [1.745, 1.458, 23.859], [2.494, 3.984, 17.592], [8.742, 2.931, 25.256], [0.418, 1.551, 20.394], [1.635, 7.811, 18.656], [0.002, 0.171, 21.972], [9.865, 9.751, 18.296], [0.075, 2.121, 18.428], [1.742, 2.93, 25.252], [7.001, 9.478, 25.628], [1.921, 7.037, 15.864], [4.851, 3.724, 20.835], [3.498, 7.038, 25.674], [6.975, 5.476, 22.069], [2.148, 2.62, 20.633], [5.934, 2.43, 21.778], [1.349, 2.623, 16.85], [5.205, 5.788, 21.168], [10.495, 1.783, 25.676], [3.496, 5.595, 24.15], [8.747, 6.709, 23.864], [2.589, 9.644, 17.946], [1.646, 4.423, 21.461], [8.745, 1.461, 23.862], [2.186, 6.086, 17.592], [9.203, 7.8, 17.929], [3.5, 9.48, 25.626], [10.499, 7.036, 25.679], [3.902, 9.653, 19.573], [8.616, 9.686, 21.373], [5.253, 9.429, 23.67], [5.246, 1.457, 23.866], [8.788, 5.452, 19.831], [8.749, 8.182, 25.252], [6.995, 5.594, 24.153], [9.928, 8.369, 20.45], [1.488, 5.54, 19.804], [3.495, 0.344, 24.149], [6.986, 4.226, 25.629], [1.752, 9.429, 23.665], [8.468, 0.223, 17.271], [5.242, 2.932, 25.254], [6.959, 0.34, 22.124], [7.615, 2.926, 20.961], [5.231, 9.739, 21.316], [8.737, 4.181, 23.671], [7.0, 7.034, 25.68], [1.743, 4.179, 23.669], [10.267, 6.598, 19.425], [10.488, 4.226, 25.625], [3.491, 4.229, 25.626], [2.718, 1.123, 17.243], [5.477, 1.171, 20.355], [3.914, 2.303, 19.039], [0.531, 7.549, 12.246], [9.047, 0.468, 19.884], [4.212, 7.623, 15.202], [8.241, 0.051, 15.018], [7.622, 9.182, 13.143], [10.311, 0.443, 14.366], [5.844, 5.912, 19.34], [7.789, 2.179, 18.538], [0.753, 9.736, 16.894], [8.1, 4.148, 17.334], [5.873, 5.02, 17.152], [5.471, 8.0, 18.664], [7.94, 7.038, 12.343], [1.949, 8.919, 21.296], [5.823, 9.851, 14.889], [4.699, 5.234, 15.28], [3.314, 5.492, 22.025], [2.748, 9.479, 14.56], [6.836, 7.282, 16.853], [4.102, 6.455, 17.614], [0.207, 2.598, 13.504], [3.586, 4.426, 13.646], [6.984, 8.995, 20.318], [3.701, 0.925, 14.496], [5.722, 2.954, 17.862], [0.749, 8.867, 14.841], [2.142, 2.692, 14.929], [5.109, 2.873, 13.189]]}, "structure_after_r2SCAN": {"cell_angstrom": [10.5, 10.5, 31.0], "elements": "O Si O O Si O O O Si O O O Si Si O O Si O O Si Si Si O O O O O O O Si Si O O Si O Si Si O Si O O O O O O O Si O O Si O Si O Si O Si O O O Si O O O Si O O Si Si O O O O O O Hf O O Hf O Hf O Hf O O Hf O O O O O O Hf O O Hf Hf O O Hf O Hf O O O O O O Hf Hf Hf O Hf O Hf Hf O Hf O O O O Hf O O O Hf Hf O O Hf O O O Hf O O Hf O O O Hf O O O O La O O La Gd O O O La O O Gd Gd Gd La O O O O O O La Gd O La O Gd O O", "tags": "111010011110011110000000011011011100110100001000111110100110100100001011222122221211212122112121111122112111112221121122112212211222121112221221111111111111111111111111111111", "positions_angstrom": [[9.288, 5.596, 12.325], [0.686, 8.75, 10.913], [5.971, 6.159, 9.188], [5.727, 4.44, 7.408], [4.579, 7.417, 11.875], [9.86, 3.636, 6.008], [4.069, 10.345, 7.747], [7.659, 7.86, 10.546], [2.002, 1.006, 11.043], [6.818, 3.78, 9.68], [5.86, 6.578, 12.381], [3.89, 1.062, 5.404], [5.192, 7.603, 6.192], [7.157, 2.208, 9.789], [0.76, 5.642, 10.46], [3.162, 5.834, 9.262], [1.645, 6.421, 9.356], [2.062, 2.992, 5.757], [9.553, 6.292, 6.166], [6.739, 4.906, 8.565], [4.602, 10.347, 6.201], [10.162, 10.208, 6.634], [0.714, 2.523, 7.944], [4.682, 3.587, 5.32], [3.867, 2.398, 7.663], [5.248, 0.864, 12.515], [2.229, 1.847, 12.382], [0.279, 1.008, 5.837], [8.717, 1.986, 9.231], [8.521, 8.638, 9.488], [3.622, 2.554, 6.043], [1.567, 7.99, 9.798], [8.627, 8.586, 14.955], [5.773, 9.937, 13.099], [6.201, 0.14, 6.369], [4.479, 6.776, 9.036], [0.317, 5.942, 12.016], [0.608, 1.614, 10.379], [4.22, 1.172, 8.689], [3.193, 1.067, 9.937], [7.399, 4.626, 5.432], [4.439, 8.884, 5.494], [8.222, 4.952, 7.879], [5.248, 6.187, 5.398], [5.806, 1.416, 9.196], [1.017, 6.368, 7.874], [5.783, 4.693, 5.815], [9.318, 7.638, 8.502], [1.206, 4.962, 12.935], [9.118, 4.942, 16.38], [4.652, 8.878, 12.627], [8.09, 7.632, 16.149], [1.589, 9.974, 11.46], [8.778, 4.847, 6.332], [7.166, 2.146, 13.95], [7.301, 9.563, 6.872], [8.658, 9.953, 6.093], [9.933, 3.79, 15.561], [3.288, 6.733, 12.55], [10.303, 7.266, 7.258], [7.222, 2.05, 11.398], [10.142, 0.188, 8.188], [4.367, 7.405, 7.562], [6.201, 2.242, 12.663], [7.586, 9.566, 8.474], [0.325, 8.695, 6.604], [10.347, 1.604, 8.955], [0.586, 2.57, 6.329], [8.499, 6.172, 15.489], [6.732, 8.081, 6.469], [9.758, 9.317, 10.397], [4.439, 7.787, 10.298], [8.4, 9.721, 23.364], [4.901, 6.998, 23.563], [1.402, 8.472, 24.948], [4.351, 8.076, 20.823], [3.143, 2.076, 25.372], [10.148, 0.636, 23.842], [4.894, 4.468, 23.366], [10.148, 5.884, 23.849], [3.917, 9.375, 16.841], [4.903, 8.471, 24.953], [3.19, 0.342, 21.796], [-0.354, 5.93, 21.749], [6.649, 0.634, 23.85], [9.942, 3.506, 21.046], [6.647, 2.074, 25.378], [0.884, 10.641, 19.221], [10.151, 9.767, 25.316], [1.399, 6.997, 23.561], [-0.29, 5.705, 17.348], [8.41, 4.82, 21.234], [1.398, 1.748, 23.556], [2.184, 4.274, 17.374], [8.395, 3.22, 24.953], [0.066, 1.863, 20.106], [1.272, 8.097, 18.387], [-0.343, 0.457, 21.693], [9.567, 9.983, 18.087], [-0.25, 2.398, 18.169], [1.395, 3.22, 24.95], [6.654, 9.767, 25.326], [1.64, 7.307, 15.633], [4.524, 4.017, 20.557], [3.15, 7.328, 25.372], [6.64, 5.797, 21.782], [1.792, 2.927, 20.376], [5.597, 2.723, 21.49], [1.041, 2.922, 16.613], [4.857, 6.08, 20.908], [10.147, 2.073, 25.374], [3.149, 5.885, 23.847], [8.4, 6.998, 23.562], [2.237, 9.91, 17.672], [1.278, 4.724, 21.17], [8.398, 1.751, 23.56], [1.885, 6.359, 17.348], [8.897, 8.058, 17.554], [3.153, 9.77, 25.324], [10.152, 7.325, 25.377], [3.527, 9.949, 19.327], [8.279, 9.993, 21.094], [4.906, 9.718, 23.367], [4.899, 1.747, 23.564], [8.449, 5.757, 19.543], [8.402, 8.471, 24.95], [6.648, 5.883, 23.851], [9.535, 8.696, 20.058], [1.127, 5.834, 19.523], [3.148, 0.634, 23.846], [6.638, 4.516, 25.327], [1.405, 9.719, 23.363], [8.15, 0.401, 17.055], [4.895, 3.222, 24.952], [6.628, 0.637, 21.84], [7.265, 3.234, 20.678], [4.891, 10.033, 21.039], [8.389, 4.47, 23.369], [6.653, 7.324, 25.378], [1.395, 4.469, 23.367], [9.918, 6.881, 19.087], [10.141, 4.516, 25.323], [3.144, 4.519, 25.324], [2.37, 1.391, 17.032], [5.16, 1.458, 20.074], [3.556, 2.557, 18.803], [0.396, 7.675, 12.184], [8.719, 0.769, 19.63], [3.957, 7.906, 15.014], [7.99, 0.317, 14.798], [7.302, 9.57, 12.844], [10.061, 0.689, 14.099], [5.51, 6.201, 19.104], [7.413, 2.366, 18.263], [0.399, 9.973, 16.636], [7.806, 4.332, 17.091], [5.564, 5.258, 16.941], [5.186, 8.315, 18.399], [7.86, 7.292, 12.548], [1.626, 9.222, 20.991], [5.567, 10.103, 14.707], [4.356, 5.494, 15.128], [2.959, 5.789, 21.734], [2.495, 9.804, 14.468], [6.51, 7.555, 16.539], [3.774, 6.784, 17.389], [0.052, 2.801, 13.249], [3.445, 4.694, 13.363], [6.65, 9.319, 20.05], [3.514, 1.196, 14.488], [5.35, 3.138, 17.549], [0.501, 9.089, 14.543], [1.883, 2.912, 14.776], [5.042, 3.333, 12.803]]}, "run_times": ["melt and quench of 2 cells with the learned potential PET-MAD, 64 runs (174 atoms): 2,532 to 4,941 s each on 4 vCPUs (AMD EPYC, Intel Xeon).", "r²SCAN relaxation in VASP, 127 runs (174 atoms): 2,236 to 8,205 s each on 16 vCPUs (AMD EPYC, Intel Xeon).", "HSE06 single point in VASP, 4 runs (174 atoms): 1,864 to 2,504 s each on 16 vCPUs (AMD EPYC, Intel Xeon)."]}